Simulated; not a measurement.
{"formula": "Fe2RuPt8", "space_group": "C2/m", "property": "relaxed structure and formation energy", "method": {"name": "r²SCAN", "program": "our DFT code", "known_error": "On magnetic metals in our tests, it missed measured formation enthalpies by 0.08 eV per atom and volumes by 2% on average. Its competing phases and elements may have used any of our builds. Put on one zero, their energies agreed within 0.13 meV per atom in nine of ten, but about one magnetic run in fifty ended in another state."}, "notes": ["A learned potential took the relaxation's first steps, and DFT finished it. No distortion of lower symmetry was looked for, except any that an order of spins or orbitals brings, so the crystal may be unstable against one.", "The values with spin–orbit coupling rest on a further run, with no atom moved and the spins started along c. All the others leave it out. In our tests on six compounds, our DFT code and VASP differed by 0.01 eV per atom on average in the coupling's effect on the formation energy.", "The hull is built from a list of measured and predicted phases of these elements, in the same method. Most of those were relaxed by a learned potential and then loosely by DFT, which in a few left the potential's cell as it was.", "In our tests the cohesive energies of 22 transition metals missed by 0.4 eV per atom on average, and a compound carries its elements' errors in proportion.", "The states at the Fermi level are averaged over about 0.1 eV.", "A label such as Pt1 counts that element's sites, in the structure's order.", "The formation energy is relative to ferromagnetic bcc Fe, hcp Ru and fcc Pt.", "Our list of phases has no other structure of this formula, so none was compared.", "r²SCAN puts the magnetic metals Cr, Fe and Co too low in energy beside many of their compounds, so one that has been made can seem unstable, most of all where that element is among its competing phases. In our tests, the formation energies of CoSb, Co₂P, Zr₂Co, HfCo₂, FeGe, FeSi and Cr₃Si lay about 0.1 to 0.2 eV per atom above measured ones, but those of Pt's alloys with Cr or Fe (CrPt₃, FePt, FePt₃ and Fe₃Pt) lay about as far below.", "The magnetic orders were compared without spin–orbit coupling, which is strong on Ru, and can change which is lowest.", "r²SCAN can give a metal moments that are too large, or that the real one lacks, and can choose the wrong order."], "values": {"formation_energy_eV_per_atom": -0.163, "energy_above_hull_meV_per_atom": 68, "cohesive_energy_eV_per_atom": 5.71, "band_gap_eV": 0.0, "states_at_fermi_level_per_eV_per_atom": 0.79, "unenhanced_sommerfeld_coefficient_mJ_per_K2_per_mol_of_atoms": 1.87, "density_g_per_cm3": 18.08, "volume_Å3_per_atom": 14.81, "magnetic_order": "ferromagnetic", "kind_of_order_is_decided_in_this_method": true, "net_moment_μB_per_formula_unit": 11.47, "formation_energy_with_spin_orbit_eV_per_atom": -0.148, "band_gap_with_spin_orbit_eV": 0.0, "states_at_fermi_level_with_spin_orbit_per_eV_per_atom": 0.82, "dimensions_of_bonding": 3, "is_polar": false, "nearest_neighbours_Å": {"Fe–Pt": 2.66, "Ru–Pt": 2.73}, "neighbours": {"Fe": "10 Pt at 2.66 to 2.74 Å and 2 Fe at 2.88 Å [cuboctahedron]", "Ru": "12 Pt at 2.73 to 2.82 Å [cuboctahedron]", "Pt1": "3 Fe (2 at 2.66 and 1 at 2.71 Å), 8 Pt at 2.69 to 3.00 Å and 1 Ru at 2.78 Å [cuboctahedron]", "Pt2": "3 Fe (1 at 2.68 and 2 at 2.74 Å), 1 Ru at 2.73 Å and 8 Pt at 2.74 to 2.77 Å [cuboctahedron]", "Pt3": "3 Fe (1 at 2.69 and 2 at 2.71 Å), 7 Pt at 2.69 to 2.83 Å and 2 Ru at 2.82 Å [cuboctahedron]", "Pt4": "1 Fe at 2.67 Å, 9 Pt at 2.75 to 2.84 Å and 2 Ru at 2.76 Å [cuboctahedron]"}, "shortest_distances_of_other_pairs_Å": {"Fe–Ru": 3.9, "Ru–Ru": 3.92}, "lowest_mixture_of_other_formulas": [{"formula": "FePt5", "space_group": "Cmmm", "share_of_atoms": 0.545, "formation_energy_eV_per_atom": -0.225, "structure_is_from": "OQMD"}, {"formula": "FePt3", "space_group": "Pm-3m", "share_of_atoms": 0.364, "formation_energy_eV_per_atom": -0.297, "structure_is_from": "the Materials Project"}, {"formula": "Ru", "share_of_atoms": 0.091}], "energy_above_that_mixture_meV_per_atom": 68}, "structure": {"cell": {"a": 13.998, "b": 3.918, "c": 6.177, "beta": 105.88}, "sites": [["Fe", "4i", 0.2769, 0, 0.3561], ["Ru", "2a", 0, 0, 0], ["Pt", "4i", 0.1001, 0, 0.4554], ["Pt", "4i", 0.1814, 0, 0.9155], ["Pt", "4i", 0.3582, 0, 0.8042], ["Pt", "4i", 0.4541, 0, 0.2709]], "relaxed_in": "r²SCAN", "before_relaxation": {"source": "a calculated one from the Alexandria database", "space_group": "C2/m", "cell": {"a": 14.078, "b": 3.918, "c": 6.232, "beta": 106.48}, "sites": [["Fe", "4i", 0.2751, 0, 0.3579], ["Ru", "2a", 0, 0, 0], ["Pt", "4i", 0.0978, 0, 0.4524], ["Pt", "4i", 0.1817, 0, 0.9132], ["Pt", "4i", 0.359, 0, 0.8049], ["Pt", "4i", 0.4528, 0, 0.2708]]}}, "run_times": {"relaxation_and_ground_state": ["The learned potential PET-OMat, first guess at the structure, which DFT may not use (11 atoms): 8 s on 4 vCPUs (AMD EPYC).", "Our DFT code, r²SCAN single point (11 atoms, 72 k-points, spin-polarised): 27 s on 4 vCPUs (Intel Xeon).", "Our DFT code, r²SCAN single point, 25 runs: from 7 s (11 atoms, 288 k-points, spin-polarised, light settings) to 1.7 min (44 atoms, 160 k-points, spin-polarised) on 16 vCPUs, summing to 12 min.", "Our DFT code, r²SCAN relaxation, 4 runs (spin-polarised, 5 steps): from 24 s (11 atoms, 240 k-points) to 88 s (44 atoms, 60 k-points) on 16 vCPUs, summing to 2.9 min.", "Our DFT code, r²SCAN single point with band energies (11 atoms, 640 k-points, bands at 404 k-points, spin-polarised): 85 s on 16 vCPUs (AMD EPYC).", "Our DFT code, r²SCAN single point with density of states (11 atoms, 135 k-points, 1,080-point k-mesh for the density of states, spin-polarised): 16 s on 16 vCPUs (AMD EPYC).", "Our DFT code, r²SCAN+SOC single point with density of states (11 atoms, 135 k-points, 1,080-point k-mesh for the density of states): 63 s on 16 vCPUs (AMD EPYC).", "Together these used 4.6 vCPU-hours."]}}